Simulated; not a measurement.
{"formula": "SrY2O4", "space_group": "Pnma", "property": "vacancy", "of": {"defect": "O vacancy", "site": ["O", "4c", 0.3742, 0.25, 0.5199], "charge": 0}, "method": {"name": "r²SCAN supercell, relaxed in a fixed cell", "program": "dft", "known_error": "In 25 pure metals the vacancy's energy was 0.3 eV from the measured one on average and up to 1.1 eV off, and O's in twelve oxides 0.8 eV and up to 1.9; no alloy or metallic compound was checked, and of magnetic compounds only two oxides, whose O vacancies were 0.3 and 0.9 eV too high."}, "notes": ["It is in a supercell of 84 atoms that repeats every 10.1 Å.", "In the compound the chemical potential of O is at most its element's, and wherever it is lower, the vacancy costs less by as much.", "Only the neutral defect was calculated, though in a crystal with a gap a charged one may cost less.", "An element's sites are numbered in the order in which the structure lists them.", "The remaining notes are on the crystal's structure and ground state.", "The gap in r²SCAN is typically 20 to 30% too narrow, by our tests."], "values": {"formation_energy_with_its_atom_put_in_its_element_eV": 7.06, "the_same_with_no_atom_moved_eV": 7.17, "element_as": "O₂ molecules", "change_of_net_moment_muB": 0.0}, "structure": {"cell": {"a": 10.072, "b": 3.409, "c": 11.92}, "sites": [["Sr", "4c", 0.2472, 0.25, 0.1496], ["Y", "4c", 0.0769, 0.25, 0.3879], ["Y", "4c", 0.0771, 0.25, 0.8895], ["O", "4c", 0.075, 0.25, 0.5773], ["O", "4c", 0.2886, 0.25, 0.8249], ["O", "4c", 0.3742, 0.25, 0.5199], ["O", "4c", 0.4853, 0.25, 0.2839]], "relaxed_in": "r²SCAN", "starting_structure": "a measured one from the Crystallography Open Database"}, "ground_state": {"method": "r²SCAN", "program": "dft", "energy_above_hull_meV_per_atom": 0, "magnetic_order": "none"}, "notes_on_the_results": {"notes": ["Of the sites that DFT relaxed, the cheapest is O3.", "Relaxing moves the nearest atoms: 3 Y by 0.06 Å outwards on average; 2 Sr by 0.06 Å outwards on average.", "The crystal's gap in r²SCAN is 4.29 eV, and the vacancy leaves 2.0 electrons in it, about 3.2 eV above the valence band.", "A learned potential (PET-OMat) gave DFT its first guesses, and found no other low minimum by pushing the atoms around this vacancy. Also relaxed: O2, 0.06 eV higher (its largest move is Sr's 0.07 Å and its highest filled level lies about 3.0 eV above the valence band); O1, 0.06 eV higher (its largest move is Y's 0.06 Å and its highest filled level lies about 3.3 eV above the valence band); O4, 0.12 eV higher (its largest move is Sr's 0.07 Å and its highest filled level lies about 3.4 eV above the valence band)."]}, "run_times": {"this_property": ["The learned potential PET-OMat, relaxations of a supercell with a vacancy (83 atoms, 4 defect positions): 55 s on 16 vCPUs (Intel Xeon).", "r²SCAN relaxation in a fixed cell, 5 runs (4 k-points): from 20 s (84 atoms, 4 steps) to 37 s (83 atoms, 7 steps) on 16 vCPUs (AMD EPYC), summing to 2.4 min.", "r²SCAN single point, 17 runs: from 9 s (28 atoms, 81 k-points) to 60 s (83 atoms, 3×3×3 k-mesh) on 16 vCPUs (AMD EPYC), summing to 9.8 min.", "r²SCAN single point (28 atoms, 12 k-points): 10 s on 4 vCPUs (AMD EPYC).", "Together these used 3.5 vCPU-hours.", "Its runs, timed or not, include those on the perfect crystal, but not any shared ones behind its element's energy."]}}